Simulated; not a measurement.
{"formula": "Ti4Au2Ga5", "space_group": "P2/m", "property": "Bader charges", "method": {"name": "r²SCAN, with Bader's analysis of the density", "program": "our DFT code", "known_error": "In our tests on over 100 crystals, our DFT code's and VASP's mean charges of an element differed by 0.01 e in the median, and by about 0.3 e at most, in perchlorates, where our DFT code's match a calculation with all the electrons."}, "notes": ["Sites are numbered by element in the order of the structure's list, and are given only where an element's atoms differ by 0.05 e or more.", "A Bader charge is not an oxidation state: in a salt it's usually smaller, and in an alloy it also counts how the atoms share the space.", "Our own script averages the atoms' charges, and gives any maximum of the density on a bond between two like atoms of a non-metal or metalloid to those atoms.", "Electrons between the atoms, as in an electride, count as an atom's unless the density has a maximum there.", "The values leave out spin–orbit coupling."], "caution": "The crystal's structure or ground state is in some doubt; see the notes after the results.", "structure": {"cell": {"a": 6.882, "b": 2.859, "c": 9.095, "beta": 94.63}, "sites": [["Ti", "2m", 0.2051, 0, 0.5549], ["Ti", "2m", 0.3296, 0, 0.1006], ["Au", "2n", 0.4383, 0.5, 0.3556], ["Ga", "1b", 0, 0.5, 0], ["Ga", "2n", 0.0613, 0.5, 0.2985], ["Ga", "2n", 0.3076, 0.5, 0.8382]], "relaxed_in": "r²SCAN", "starting_structure": "a calculated one from the Alexandria database"}, "values": {"mean_charges_e": {"Ti": 1.18, "Au": -1.14, "Ga": -0.49}, "charges_of_unlike_sites_e": {"Ga1": -0.55, "Ga2": -0.48, "Ga3": -0.47}, "mean_basin_volumes_Å3": {"Ti": 11.5, "Au": 21.0, "Ga": 18.1}}, "ground_state": {"method": "r²SCAN", "program": "our DFT code", "energy_above_hull_meV_per_atom": 48, "magnetic_order": "antiferromagnetic"}, "notes_on_the_results": {"notes": ["The remaining notes are on the crystal's structure and ground state.", "Only some starts reach its moments, and DFT often gives such a metal moments that the real one lacks, so this one's may not be real."]}, "run_times": {"this_property": ["Our DFT code, r²SCAN single point with Bader charges, 2 runs (11 atoms, 480 k-points, spin-polarised): 13 to 15 min each on 16 vCPUs (Intel Xeon)."]}}